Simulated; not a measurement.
{"material": "monolayer ZrS₂ on WSi₂(110)", "family": "contacts to monolayer semiconductors", "design": {"channel": "ZrS2", "contact": "WSi2", "face": null}, "system": "monolayer ZrS₂ on WSi₂(110)", "channel": "ZrS₂", "contact": "WSi₂", "contact_structure": "C11b", "contact_face": "(110)", "method": "One unstrained sheet on a slab of the contact, relaxed in r²SCAN+rVV10 by our DFT code, with 0.1 eV of Gaussian smearing, from a structure that the learned potential PET-MAD had chosen and relaxed. The free sheet's HSE06 band edges, with spin–orbit shifts from r²SCAN in VASP, are placed by the electrostatic potential at the sheet's innermost atoms. The values are the cells' weighted mean.", "check_against_measurements": {"summary": "Against published spectra of 18 monolayers on clean conductors (such as those of Bruix et al.), hole barriers were 0.20 eV off (root mean square, and 0.64 at worst), and the change from one channel to another 0.13 eV off, while three monolayer transistors' electron barriers (Xing et al. and Liu et al.) were 0.16 to 0.63 eV under the calculated ones. The change from one contact to another is much less sure: in those spectra it was 0.23 eV off, no better than predicting no change (0.20), and in devices, mostly of thicker flakes that were calculated as one sheet, it was 0.34 eV off against 0.42, a gain that rests on one laboratory's series, with only 5 of 14 large calculated changes measured at half their size or more. One more measured contact gave no result, as its relaxation didn't settle. A later comparison, with one spectrum each of MoSSe, WSSe, PtTe₂, phosphorene, arsenene and PbI₂ (such as that of Sakano et al.), was worse: their hole barriers were 0.38 eV off (0.73 for phosphorene), and a change of channel 0.41 eV, against 0.73 for predicting none. Beyond those, only the dichalcogenides of Mo and W, PtSe₂, InSe and GaSe were compared. The other properties, the metallic compounds and most of the other contacts weren't.", "properties": {"electron barrier": {"bar": "missed, with an error of 0.23 eV in a change of contact in spectra, against 0.20 for predicting no change, though it met the bar in devices and, over all the spectra, for a change of channel", "least_change_taken_as_resolved": "0.45 eV"}, "hole barrier": {"bar": "missed, with an error of 0.23 eV in a change of contact in spectra, against 0.20 for predicting no change, though it met the bar in devices and, over all the spectra, for a change of channel", "least_change_taken_as_resolved": "0.45 eV"}}, "failed": {"a barrier's change between two contacts, against spectra": "an error in a change of 0.23 eV, against a bar of 0.40 and 0.20 for predicting no change, though it beat that against devices"}}, "limits": "This is an ideal, clean and static contact to an undoped sheet, unlike a metal that is evaporated straight onto one. The free sheet's edges are moved rigidly, which leaves out the contact's screening of the gap and the mixing of their states. Barriers read from transistors can be far lower. Only pure Fe, Co and Ni have spin, and no charge density wave is looked for, though a contact's free top layer can relax into one. The sheet can shift one thin slab's work function by up to about 0.3 eV.", "caution": "Some of these results are doubtful; see the notes after them.", "definitions": "The electron barrier is the sheet's conduction edge less the Fermi level, and the hole barrier the Fermi level less its valence edge. The spacing is between the two facing planes of atoms. The work of separation parts the two without letting either relax.", "free_sheet": {"structure": "1T", "lattice_A": [3.678, 3.678], "ionisation_energy_eV": 7.059, "electron_affinity_eV": 5.073}, "values": {"electron_barrier_eV": 0.378, "hole_barrier_eV": 1.608, "work_function_of_slab_underside_eV": 4.293, "vacuum_level_change_on_adding_sheet_eV": 0.934, "rigid_work_of_separation_J_per_m2": 0.981, "spacing_between_outer_planes_A": 2.616}, "cells": [{"contact_thickness": "4 planes", "contact_strains": [-0.0179, -0.0249], "area_A2": 152.31, "weight": 0.5, "values": {"electron_barrier_eV": 0.377, "hole_barrier_eV": 1.609, "work_function_of_slab_underside_eV": 4.315, "vacuum_level_change_on_adding_sheet_eV": 0.92, "rigid_work_of_separation_J_per_m2": 0.953, "spacing_between_outer_planes_A": 2.632}, "largest_force_eV_per_A": 0.031, "structure_from_learned_potential": {"cell_A": [[-3.678, 12.741, 0.0], [-9.195, -9.556, 0.0], [0.0, 0.0, 26.622]], "symbols": ["Zr", "S", "S", "Zr", "S", "S", "Zr", "S", "S", "Zr", "S", "S", "Zr", "S", "S", "Zr", "S", "S", "Zr", "S", "S", "Zr", "S", "S", "Zr", "S", "S", "Zr", "S", "S", "Zr", "S", "S", "Zr", "S", "S", "Zr", "S", "S", "W", "W", "W", "W", "W", "W", "W", "W", "W", "Si", "Si", "Si", "Si", "Si", "Si", "Si", "Si", "Si", "Si", "Si", "Si", "Si", "Si", "Si", "Si", "Si", "Si", "W", "W", "W", "W", "W", "W", "W", "W", "W", "Si", "Si", "Si", "Si", "Si", "Si", "Si", "Si", "Si", "Si", "Si", "Si", "Si", "Si", "Si", "Si", "Si", "Si", "W", "W", "W", "W", "W", "W", "W", "W", "W", "Si", "Si", "Si", "Si", "Si", "Si", "Si", "Si", "Si", "Si", "Si", "Si", "Si", "Si", "Si", "Si", "Si", "Si", "W", "W", "W", "W", "W", "W", "W", "W", "W", "Si", "Si", "Si", "Si", "Si", "Si", "Si", "Si", "Si", "Si", "Si", "Si", "Si", "Si", "Si", "Si", "Si", "Si"], "positions_A": [[-18.426, -8.502, 18.172], [-18.26, -6.276, 19.446], [-16.832, -7.45, 16.369], [-20.238, -5.283, 18.169], [-20.073, -3.12, 19.508], [-18.545, -4.084, 16.371], [-22.02, -2.164, 18.169], [-22.133, -0.016, 19.537], [-20.303, -0.981, 16.647], [-16.617, -5.245, 17.78], [-16.459, -3.145, 19.208], [-14.674, -4.234, 16.32], [-18.351, -2.032, 17.894], [-18.312, -0.055, 19.539], [-16.381, -0.796, 16.37], [-20.21, 1.064, 18.235], [-20.182, 3.27, 19.532], [-18.399, 1.998, 16.643], [-14.605, -2.072, 17.811], [-14.672, -0.125, 19.46], [-12.639, -0.975, 16.381], [-16.51, 1.119, 18.164], [-16.663, 3.279, 19.503], [-14.644, 2.18, 16.696], [-18.456, 4.227, 17.869], [-18.458, 6.414, 19.206], [-16.573, 5.101, 16.376], [-10.952, -2.176, 17.884], [-11.03, -0.148, 19.508], [-9.054, -1.025, 16.647], [-12.821, 1.075, 18.166], [-12.858, 3.192, 19.622], [-11.078, 2.149, 16.698], [-14.715, 4.225, 18.164], [-14.821, 6.423, 19.465], [-12.842, 5.251, 16.697], [-16.546, 7.335, 17.82], [-16.529, 9.48, 19.216], [-14.544, 8.235, 16.372], [-2.504, 8.505, 13.889], [-5.517, 5.31, 13.859], [-1.238, 4.306, 13.875], [-8.525, 2.116, 13.872], [-4.246, 1.107, 13.893], [-0.005, -0.003, 13.806], [-7.35, -2.122, 13.822], [-3.107, -3.232, 13.878], [-6.117, -6.425, 13.89], [-4.342, 10.294, 13.905], [-7.388, 7.048, 13.87], [-3.086, 6.062, 13.888], [-10.447, 3.85, 13.888], [-6.099, 2.844, 13.865], [-1.792, 1.82, 13.892], [-9.225, -0.338, 13.972], [-4.902, -1.39, 13.969], [-7.978, -4.596, 13.982], [-2.452, -0.734, 13.977], [-5.554, -3.934, 13.894], [-4.931, 7.778, 13.864], [-8.575, -7.083, 13.992], [-7.947, 4.56, 13.887], [-3.644, 3.577, 13.866], [-11.0, 1.406, 13.985], [-6.696, 0.331, 13.899], [-9.781, -2.79, 13.892], [-10.115, 0.531, 11.61], [-3.985, 6.902, 11.61], [-8.889, -3.716, 11.61], [-7.05, 3.716, 11.61], [-2.759, 2.654, 11.61], [-7.663, -7.963, 11.61], [-5.824, -0.531, 11.61], [-1.533, -1.593, 11.61], [-8.276, 7.963, 11.61], [-11.962, 2.308, 11.644], [-5.832, 8.679, 11.644], [-10.736, -1.939, 11.644], [-8.897, 5.494, 11.644], [-4.606, 4.432, 11.644], [-9.51, -6.186, 11.644], [-7.671, 1.246, 11.644], [-3.38, 0.184, 11.644], [-6.445, -3.001, 11.644], [-0.912, 0.877, 11.644], [-3.977, -2.308, 11.644], [-3.364, 9.372, 11.644], [-7.042, -5.494, 11.644], [-6.429, 6.186, 11.644], [-2.138, 5.124, 11.644], [-9.494, 3.001, 11.644], [-5.203, 1.939, 11.644], [-8.268, -1.246, 11.644], [-8.582, 2.124, 9.397], [-2.452, 8.494, 9.397], [-7.356, -2.124, 9.397], [-5.517, 5.309, 9.397], [-1.226, 4.247, 9.397], [-6.13, -6.371, 9.397], [-4.291, 1.062, 9.397], [0.0, 0.0, 9.397], [-3.065, -3.185, 9.397], [-10.429, 3.901, 9.327], [-4.299, 10.272, 9.327], [-9.203, -0.346, 9.327], [-7.364, 7.086, 9.327], [-3.073, 6.024, 9.327], [-7.977, -4.594, 9.327], [-6.138, 2.839, 9.327], [-1.847, 1.777, 9.327], [-4.912, -1.408, 9.327], [-8.574, -7.086, 9.327], [-2.444, -0.715, 9.327], [-11.026, 1.408, 9.327], [-5.509, -3.901, 9.327], [-4.896, 7.779, 9.327], [-9.8, -2.839, 9.327], [-7.961, 4.594, 9.327], [-3.67, 3.532, 9.327], [-6.735, 0.346, 9.327], [-7.05, 3.716, 7.17], [-10.115, 0.531, 7.17], [-5.824, -0.531, 7.17], [-3.985, 6.902, 7.17], [-8.889, -3.716, 7.17], [-4.598, -4.778, 7.17], [-2.759, 2.654, 7.17], [-7.663, -7.963, 7.17], [-1.533, -1.593, 7.17], [-8.897, 5.494, 7.0], [-11.962, 2.308, 7.0], [-7.671, 1.246, 7.0], [-5.832, 8.679, 7.0], [-10.736, -1.939, 7.0], [-6.445, -3.001, 7.0], [-4.606, 4.432, 7.0], [-9.51, -6.186, 7.0], [-3.38, 0.184, 7.0], [-7.042, -5.494, 7.0], [-0.912, 0.877, 7.0], [-9.494, 3.001, 7.0], [-3.977, -2.308, 7.0], [-3.364, 9.372, 7.0], [-8.268, -1.246, 7.0], [-6.429, 6.186, 7.0], [-2.138, 5.124, 7.0], [-5.203, 1.939, 7.0]]}, "structure_after_dft": {"cell_A": [[-3.678, 12.741, 0.0], [-9.195, -9.556, 0.0], [0.0, 0.0, 26.622]], "symbols": ["Zr", "S", "S", "Zr", "S", "S", "Zr", "S", "S", "Zr", "S", "S", "Zr", "S", "S", "Zr", "S", "S", "Zr", "S", "S", "Zr", "S", "S", "Zr", "S", "S", "Zr", "S", "S", "Zr", "S", "S", "Zr", "S", "S", "Zr", "S", "S", "W", "W", "W", "W", "W", "W", "W", "W", "W", "Si", "Si", "Si", "Si", "Si", "Si", "Si", "Si", "Si", "Si", "Si", "Si", "Si", "Si", "Si", "Si", "Si", "Si", "W", "W", "W", "W", "W", "W", "W", "W", "W", "Si", "Si", "Si", "Si", "Si", "Si", "Si", "Si", "Si", "Si", "Si", "Si", "Si", "Si", "Si", "Si", "Si", "Si", "W", "W", "W", "W", "W", "W", "W", "W", "W", "Si", "Si", "Si", "Si", "Si", "Si", "Si", "Si", "Si", "Si", "Si", "Si", "Si", "Si", "Si", "Si", "Si", "Si", "W", "W", "W", "W", "W", "W", "W", "W", "W", "Si", "Si", "Si", "Si", "Si", "Si", "Si", "Si", "Si", "Si", "Si", "Si", "Si", "Si", "Si", "Si", "Si", "Si"], "positions_A": [[-18.44, -8.519, 18.165], [-18.298, -6.301, 19.439], [-16.78, -7.474, 16.411], [-20.221, -5.279, 18.146], [-20.085, -3.133, 19.488], [-18.519, -4.112, 16.388], [-22.003, -2.152, 18.162], [-22.149, -0.003, 19.516], [-20.293, -0.962, 16.672], [-16.614, -5.255, 17.826], [-16.473, -3.149, 19.243], [-14.699, -4.234, 16.35], [-18.317, -2.036, 17.879], [-18.322, -0.072, 19.567], [-16.399, -0.796, 16.425], [-20.196, 1.065, 18.283], [-20.216, 3.262, 19.563], [-18.371, 2.009, 16.732], [-14.623, -2.07, 17.856], [-14.666, -0.108, 19.489], [-12.696, -0.959, 16.401], [-16.504, 1.161, 18.244], [-16.65, 3.315, 19.55], [-14.706, 2.196, 16.742], [-18.477, 4.267, 17.929], [-18.45, 6.437, 19.261], [-16.596, 5.133, 16.421], [-10.983, -2.205, 17.829], [-11.034, -0.148, 19.484], [-9.033, -1.025, 16.639], [-12.831, 1.073, 18.172], [-12.846, 3.205, 19.595], [-11.091, 2.108, 16.663], [-14.696, 4.246, 18.179], [-14.804, 6.435, 19.469], [-12.832, 5.289, 16.68], [-16.543, 7.36, 17.862], [-16.53, 9.504, 19.234], [-14.571, 8.286, 16.389], [-2.502, 8.51, 13.889], [-5.511, 5.312, 13.869], [-1.246, 4.298, 13.859], [-8.52, 2.124, 13.859], [-4.254, 1.102, 13.884], [0.007, 0.006, 13.768], [-7.368, -2.127, 13.795], [-3.101, -3.234, 13.872], [-6.112, -6.418, 13.883], [-4.337, 10.31, 13.893], [-7.39, 7.056, 13.852], [-3.085, 6.068, 13.885], [-10.445, 3.854, 13.878], [-6.103, 2.841, 13.856], [-1.789, 1.816, 13.89], [-9.234, -0.332, 14.011], [-4.915, -1.386, 13.996], [-7.99, -4.59, 13.995], [-2.433, -0.743, 14.02], [-5.55, -3.935, 13.887], [-4.926, 7.776, 13.84], [-8.572, -7.099, 14.072], [-7.938, 4.563, 13.869], [-3.645, 3.566, 13.838], [-10.982, 1.413, 14.088], [-6.692, 0.327, 13.885], [-9.796, -2.804, 13.87], [-10.115, 0.531, 11.61], [-3.985, 6.902, 11.61], [-8.889, -3.716, 11.61], [-7.05, 3.716, 11.61], [-2.759, 2.654, 11.61], [-7.663, -7.963, 11.61], [-5.824, -0.531, 11.61], [-1.533, -1.593, 11.61], [-8.276, 7.963, 11.61], [-11.962, 2.308, 11.637], [-5.832, 8.679, 11.637], [-10.736, -1.939, 11.637], [-8.897, 5.494, 11.637], [-4.606, 4.432, 11.637], [-9.51, -6.186, 11.637], [-7.671, 1.246, 11.637], [-3.38, 0.184, 11.637], [-6.445, -3.001, 11.637], [-0.912, 0.877, 11.637], [-3.977, -2.308, 11.637], [-3.364, 9.372, 11.637], [-7.042, -5.494, 11.637], [-6.429, 6.186, 11.637], [-2.138, 5.124, 11.637], [-9.494, 3.001, 11.637], [-5.203, 1.939, 11.637], [-8.268, -1.246, 11.637], [-8.582, 2.124, 9.358], [-2.452, 8.494, 9.358], [-7.356, -2.124, 9.358], [-5.517, 5.309, 9.358], [-1.226, 4.247, 9.358], [-6.13, -6.371, 9.358], [-4.291, 1.062, 9.358], [0.0, 0.0, 9.358], [-3.065, -3.185, 9.358], [-10.429, 3.901, 9.323], [-4.299, 10.272, 9.323], [-9.203, -0.346, 9.323], [-7.364, 7.086, 9.323], [-3.073, 6.024, 9.323], [-7.977, -4.594, 9.323], [-6.138, 2.839, 9.323], [-1.847, 1.777, 9.323], [-4.912, -1.408, 9.323], [-8.574, -7.086, 9.323], [-2.444, -0.715, 9.323], [-11.026, 1.408, 9.323], [-5.509, -3.901, 9.323], [-4.896, 7.779, 9.323], [-9.8, -2.839, 9.323], [-7.961, 4.594, 9.323], [-3.67, 3.532, 9.323], [-6.735, 0.346, 9.323], [-7.05, 3.716, 7.165], [-10.115, 0.531, 7.165], [-5.824, -0.531, 7.165], [-3.985, 6.902, 7.165], [-8.889, -3.716, 7.165], [-4.598, -4.778, 7.165], [-2.759, 2.654, 7.165], [-7.663, -7.963, 7.165], [-1.533, -1.593, 7.165], [-8.897, 5.494, 7.013], [-11.962, 2.308, 7.013], [-7.671, 1.246, 7.013], [-5.832, 8.679, 7.013], [-10.736, -1.939, 7.013], [-6.445, -3.001, 7.013], [-4.606, 4.432, 7.013], [-9.51, -6.186, 7.013], [-3.38, 0.184, 7.013], [-7.042, -5.494, 7.013], [-0.912, 0.877, 7.013], [-9.494, 3.001, 7.013], [-3.977, -2.308, 7.013], [-3.364, 9.372, 7.013], [-8.268, -1.246, 7.013], [-6.429, 6.186, 7.013], [-2.138, 5.124, 7.013], [-5.203, 1.939, 7.013]]}}, {"contact_thickness": "5 planes", "contact_strains": [-0.0179, -0.0249], "area_A2": 152.31, "weight": 0.5, "values": {"electron_barrier_eV": 0.378, "hole_barrier_eV": 1.608, "work_function_of_slab_underside_eV": 4.271, "vacuum_level_change_on_adding_sheet_eV": 0.948, "rigid_work_of_separation_J_per_m2": 1.008, "spacing_between_outer_planes_A": 2.599}, "largest_force_eV_per_A": 0.027, "structure_from_learned_potential": {"cell_A": [[-3.678, 12.741, 0.0], [-9.195, -9.556, 0.0], [0.0, 0.0, 28.907]], "symbols": ["Zr", "S", "S", "Zr", "S", "S", "Zr", "S", "S", "Zr", "S", "S", "Zr", "S", "S", "Zr", "S", "S", "Zr", "S", "S", "Zr", "S", "S", "Zr", "S", "S", "Zr", "S", "S", "Zr", "S", "S", "Zr", "S", "S", "Zr", "S", "S", "W", "W", "W", "W", "W", "W", "W", "W", "W", "Si", "Si", "Si", "Si", "Si", "Si", "Si", "Si", "Si", "Si", "Si", "Si", "Si", "Si", "Si", "Si", "Si", "Si", "W", "W", "W", "W", "W", "W", "W", "W", "W", "Si", "Si", "Si", "Si", "Si", "Si", "Si", "Si", "Si", "Si", "Si", "Si", "Si", "Si", "Si", "Si", "Si", "Si", "W", "W", "W", "W", "W", "W", "W", "W", "W", "Si", "Si", "Si", "Si", "Si", "Si", "Si", "Si", "Si", "Si", "Si", "Si", "Si", "Si", "Si", "Si", "Si", "Si", "W", "W", "W", "W", "W", "W", "W", "W", "W", "Si", "Si", "Si", "Si", "Si", "Si", "Si", "Si", "Si", "Si", "Si", "Si", "Si", "Si", "Si", "Si", "Si", "Si", "W", "W", "W", "W", "W", "W", "W", "W", "W", "Si", "Si", "Si", "Si", "Si", "Si", "Si", "Si", "Si", "Si", "Si", "Si", "Si", "Si", "Si", "Si", "Si", "Si"], "positions_A": [[-13.55, -2.059, 20.072], [-13.391, 0.04, 21.502], [-11.609, -1.048, 18.605], [-15.286, 1.151, 20.196], [-15.249, 3.132, 21.834], [-13.319, 2.39, 18.663], [-17.144, 4.25, 20.522], [-17.118, 6.454, 21.825], [-15.327, 5.188, 18.939], [-11.54, 1.113, 20.099], [-11.602, 3.06, 21.75], [-9.573, 2.21, 18.669], [-13.442, 4.304, 20.462], [-13.592, 6.466, 21.798], [-11.584, 5.365, 18.986], [-15.387, 7.414, 20.173], [-15.391, 9.604, 21.499], [-13.51, 8.287, 18.667], [-9.756, 4.261, 20.451], [-9.791, 6.379, 21.907], [-8.01, 5.334, 18.983], [-11.647, 7.413, 20.45], [-11.755, 9.61, 21.755], [-9.776, 8.442, 18.985], [-13.48, 10.524, 20.108], [-13.464, 12.667, 21.506], [-11.477, 11.425, 18.662], [-6.163, 4.242, 20.461], [-6.0, 6.467, 21.735], [-4.566, 5.292, 18.66], [-7.976, 7.458, 20.454], [-7.814, 9.619, 21.802], [-6.281, 8.662, 18.661], [-9.759, 10.581, 20.462], [-9.87, 12.73, 21.827], [-8.038, 11.757, 18.94], [-11.565, 13.753, 20.178], [-11.643, 15.783, 21.797], [-9.668, 14.903, 18.936], [-2.452, 8.495, 16.135], [-5.46, 5.301, 16.148], [-1.182, 4.291, 16.166], [-8.633, 2.135, 16.161], [-4.285, 1.062, 16.095], [-0.041, -0.047, 16.154], [-7.369, -2.065, 16.151], [-3.052, -3.239, 16.162], [-6.135, -6.373, 16.081], [-4.324, 10.235, 16.162], [-7.384, 7.038, 16.179], [-3.036, 6.029, 16.157], [-10.473, 3.926, 16.195], [-6.16, 2.848, 16.265], [-1.839, 1.796, 16.264], [-9.218, -0.307, 16.177], [-4.913, -1.408, 16.275], [-7.924, -4.551, 16.184], [-2.488, -0.748, 16.186], [-5.509, -3.899, 16.285], [-4.881, 7.744, 16.176], [-8.58, -7.105, 16.272], [-7.934, 4.591, 16.277], [-3.629, 3.513, 16.189], [-11.059, 1.407, 16.156], [-6.714, 0.394, 16.183], [-9.772, -2.796, 16.157], [-10.115, 0.531, 13.884], [-3.985, 6.902, 13.884], [-8.889, -3.716, 13.884], [-7.05, 3.716, 13.884], [-2.759, 2.654, 13.884], [-7.663, -7.963, 13.884], [-5.824, -0.531, 13.884], [-1.533, -1.593, 13.884], [-8.276, 7.963, 13.884], [-11.962, 2.308, 13.933], [-5.832, 8.679, 13.933], [-10.736, -1.939, 13.933], [-8.897, 5.494, 13.933], [-4.606, 4.432, 13.933], [-9.51, -6.186, 13.933], [-7.671, 1.246, 13.933], [-3.38, 0.184, 13.933], [-6.445, -3.001, 13.933], [-0.912, 0.877, 13.933], [-3.977, -2.308, 13.933], [-3.364, 9.372, 13.933], [-7.042, -5.494, 13.933], [-6.429, 6.186, 13.933], [-2.138, 5.124, 13.933], [-9.494, 3.001, 13.933], [-5.203, 1.939, 13.933], [-8.268, -1.246, 13.933], [-8.582, 2.124, 11.648], [-2.452, 8.494, 11.648], [-7.356, -2.124, 11.648], [-5.517, 5.309, 11.648], [-1.226, 4.247, 11.648], [-6.13, -6.371, 11.648], [-4.291, 1.062, 11.648], [0.0, 0.0, 11.648], [-3.065, -3.185, 11.648], [-10.429, 3.901, 11.63], [-4.299, 10.272, 11.63], [-9.203, -0.346, 11.63], [-7.364, 7.086, 11.63], [-3.073, 6.024, 11.63], [-7.977, -4.594, 11.63], [-6.138, 2.839, 11.63], [-1.847, 1.777, 11.63], [-4.912, -1.408, 11.63], [-8.574, -7.086, 11.63], [-2.444, -0.715, 11.63], [-11.026, 1.408, 11.63], [-5.509, -3.901, 11.63], [-4.896, 7.779, 11.63], [-9.8, -2.839, 11.63], [-7.961, 4.594, 11.63], [-3.67, 3.532, 11.63], [-6.735, 0.346, 11.63], [-7.05, 3.716, 9.408], [-10.115, 0.531, 9.408], [-5.824, -0.531, 9.408], [-3.985, 6.902, 9.408], [-8.889, -3.716, 9.408], [-4.598, -4.778, 9.408], [-2.759, 2.654, 9.408], [-7.663, -7.963, 9.408], [-1.533, -1.593, 9.408], [-8.897, 5.494, 9.337], [-11.962, 2.308, 9.337], [-7.671, 1.246, 9.337], [-5.832, 8.679, 9.337], [-10.736, -1.939, 9.337], [-6.445, -3.001, 9.337], [-4.606, 4.432, 9.337], [-9.51, -6.186, 9.337], [-3.38, 0.184, 9.337], [-7.042, -5.494, 9.337], [-0.912, 0.877, 9.337], [-9.494, 3.001, 9.337], [-3.977, -2.308, 9.337], [-3.364, 9.372, 9.337], [-8.268, -1.246, 9.337], [-6.429, 6.186, 9.337], [-2.138, 5.124, 9.337], [-5.203, 1.939, 9.337], [-5.517, 5.309, 7.183], [-8.582, 2.124, 7.183], [-4.291, 1.062, 7.183], [-2.452, 8.494, 7.183], [-7.356, -2.124, 7.183], [-3.065, -3.185, 7.183], [-1.226, 4.247, 7.183], [-6.13, -6.371, 7.183], [0.0, 0.0, 7.183], [-7.364, 7.086, 7.0], [-10.429, 3.901, 7.0], [-6.138, 2.839, 7.0], [-4.299, 10.272, 7.0], [-9.203, -0.346, 7.0], [-4.912, -1.408, 7.0], [-3.073, 6.024, 7.0], [-7.977, -4.594, 7.0], [-1.847, 1.777, 7.0], [-5.509, -3.901, 7.0], [-8.574, -7.086, 7.0], [-7.961, 4.594, 7.0], [-2.444, -0.715, 7.0], [-11.026, 1.408, 7.0], [-6.735, 0.346, 7.0], [-4.896, 7.779, 7.0], [-9.8, -2.839, 7.0], [-3.67, 3.532, 7.0]]}, "structure_after_dft": {"cell_A": [[-3.678, 12.741, 0.0], [-9.195, -9.556, 0.0], [0.0, 0.0, 28.907]], "symbols": ["Zr", "S", "S", "Zr", "S", "S", "Zr", "S", "S", "Zr", "S", "S", "Zr", "S", "S", "Zr", "S", "S", "Zr", "S", "S", "Zr", "S", "S", "Zr", "S", "S", "Zr", "S", "S", "Zr", "S", "S", "Zr", "S", "S", "Zr", "S", "S", "W", "W", "W", "W", "W", "W", "W", "W", "W", "Si", "Si", "Si", "Si", "Si", "Si", "Si", "Si", "Si", "Si", "Si", "Si", "Si", "Si", "Si", "Si", "Si", "Si", "W", "W", "W", "W", "W", "W", "W", "W", "W", "Si", "Si", "Si", "Si", "Si", "Si", "Si", "Si", "Si", "Si", "Si", "Si", "Si", "Si", "Si", "Si", "Si", "Si", "W", "W", "W", "W", "W", "W", "W", "W", "W", "Si", "Si", "Si", "Si", "Si", "Si", "Si", "Si", "Si", "Si", "Si", "Si", "Si", "Si", "Si", "Si", "Si", "Si", "W", "W", "W", "W", "W", "W", "W", "W", "W", "Si", "Si", "Si", "Si", "Si", "Si", "Si", "Si", "Si", "Si", "Si", "Si", "Si", "Si", "Si", "Si", "Si", "Si", "W", "W", "W", "W", "W", "W", "W", "W", "W", "Si", "Si", "Si", "Si", "Si", "Si", "Si", "Si", "Si", "Si", "Si", "Si", "Si", "Si", "Si", "Si", "Si", "Si"], "positions_A": [[-13.552, -2.067, 20.099], [-13.414, 0.038, 21.514], [-11.634, -1.048, 18.63], [-15.249, 1.15, 20.129], [-15.262, 3.115, 21.822], [-13.325, 2.395, 18.688], [-17.132, 4.25, 20.537], [-17.146, 6.443, 21.82], [-15.297, 5.191, 18.984], [-11.562, 1.114, 20.133], [-11.603, 3.08, 21.76], [-9.637, 2.236, 18.671], [-13.441, 4.344, 20.512], [-13.589, 6.499, 21.817], [-11.642, 5.39, 19.007], [-15.418, 7.457, 20.184], [-15.384, 9.616, 21.53], [-13.524, 8.318, 18.69], [-9.768, 4.259, 20.448], [-9.784, 6.393, 21.868], [-8.031, 5.291, 18.933], [-11.64, 7.432, 20.455], [-11.737, 9.622, 21.743], [-9.76, 8.475, 18.949], [-13.481, 10.548, 20.137], [-13.458, 12.695, 21.504], [-11.501, 11.456, 18.658], [-6.184, 4.226, 20.441], [-6.039, 6.441, 21.714], [-4.532, 5.274, 18.677], [-7.963, 7.466, 20.423], [-7.818, 9.614, 21.758], [-6.264, 8.622, 18.657], [-9.742, 10.589, 20.442], [-9.886, 12.748, 21.775], [-8.046, 11.776, 18.93], [-11.599, 13.721, 20.08], [-11.649, 15.774, 21.751], [-9.647, 14.916, 18.898], [-2.448, 8.496, 16.156], [-5.453, 5.309, 16.152], [-1.188, 4.288, 16.18], [-8.634, 2.138, 16.187], [-4.299, 1.056, 16.096], [-0.034, -0.048, 16.166], [-7.379, -2.069, 16.154], [-3.047, -3.234, 16.181], [-6.126, -6.364, 16.071], [-4.326, 10.24, 16.15], [-7.378, 7.036, 16.167], [-3.035, 6.024, 16.153], [-10.468, 3.938, 16.186], [-6.165, 2.852, 16.328], [-1.847, 1.797, 16.311], [-9.216, -0.303, 16.18], [-4.923, -1.409, 16.302], [-7.917, -4.556, 16.179], [-2.484, -0.748, 16.179], [-5.515, -3.909, 16.386], [-4.875, 7.749, 16.164], [-8.567, -7.113, 16.327], [-7.918, 4.602, 16.398], [-3.629, 3.515, 16.177], [-11.058, 1.404, 16.138], [-6.735, 0.384, 16.161], [-9.779, -2.805, 16.136], [-10.115, 0.531, 13.897], [-3.985, 6.902, 13.897], [-8.889, -3.716, 13.897], [-7.05, 3.716, 13.897], [-2.759, 2.654, 13.897], [-7.663, -7.963, 13.897], [-5.824, -0.531, 13.897], [-1.533, -1.593, 13.897], [-8.276, 7.963, 13.897], [-11.962, 2.308, 13.934], [-5.832, 8.679, 13.934], [-10.736, -1.939, 13.934], [-8.897, 5.494, 13.934], [-4.606, 4.432, 13.934], [-9.51, -6.186, 13.934], [-7.671, 1.246, 13.934], [-3.38, 0.184, 13.934], [-6.445, -3.001, 13.934], [-0.912, 0.877, 13.934], [-3.977, -2.308, 13.934], [-3.364, 9.372, 13.934], [-7.042, -5.494, 13.934], [-6.429, 6.186, 13.934], [-2.138, 5.124, 13.934], [-9.494, 3.001, 13.934], [-5.203, 1.939, 13.934], [-8.268, -1.246, 13.934], [-8.582, 2.124, 11.636], [-2.452, 8.494, 11.636], [-7.356, -2.124, 11.636], [-5.517, 5.309, 11.636], [-1.226, 4.247, 11.636], [-6.13, -6.371, 11.636], [-4.291, 1.062, 11.636], [0.0, 0.0, 11.636], [-3.065, -3.185, 11.636], [-10.429, 3.901, 11.634], [-4.299, 10.272, 11.634], [-9.203, -0.346, 11.634], [-7.364, 7.086, 11.634], [-3.073, 6.024, 11.634], [-7.977, -4.594, 11.634], [-6.138, 2.839, 11.634], [-1.847, 1.777, 11.634], [-4.912, -1.408, 11.634], [-8.574, -7.086, 11.634], [-2.444, -0.715, 11.634], [-11.026, 1.408, 11.634], [-5.509, -3.901, 11.634], [-4.896, 7.779, 11.634], [-9.8, -2.839, 11.634], [-7.961, 4.594, 11.634], [-3.67, 3.532, 11.634], [-6.735, 0.346, 11.634], [-7.05, 3.716, 9.374], [-10.115, 0.531, 9.374], [-5.824, -0.531, 9.374], [-3.985, 6.902, 9.374], [-8.889, -3.716, 9.374], [-4.598, -4.778, 9.374], [-2.759, 2.654, 9.374], [-7.663, -7.963, 9.374], [-1.533, -1.593, 9.374], [-8.897, 5.494, 9.336], [-11.962, 2.308, 9.336], [-7.671, 1.246, 9.336], [-5.832, 8.679, 9.336], [-10.736, -1.939, 9.336], [-6.445, -3.001, 9.336], [-4.606, 4.432, 9.336], [-9.51, -6.186, 9.336], [-3.38, 0.184, 9.336], [-7.042, -5.494, 9.336], [-0.912, 0.877, 9.336], [-9.494, 3.001, 9.336], [-3.977, -2.308, 9.336], [-3.364, 9.372, 9.336], [-8.268, -1.246, 9.336], [-6.429, 6.186, 9.336], [-2.138, 5.124, 9.336], [-5.203, 1.939, 9.336], [-5.517, 5.309, 7.181], [-8.582, 2.124, 7.181], [-4.291, 1.062, 7.181], [-2.452, 8.494, 7.181], [-7.356, -2.124, 7.181], [-3.065, -3.185, 7.181], [-1.226, 4.247, 7.181], [-6.13, -6.371, 7.181], [0.0, 0.0, 7.181], [-7.364, 7.086, 7.025], [-10.429, 3.901, 7.025], [-6.138, 2.839, 7.025], [-4.299, 10.272, 7.025], [-9.203, -0.346, 7.025], [-4.912, -1.408, 7.025], [-3.073, 6.024, 7.025], [-7.977, -4.594, 7.025], [-1.847, 1.777, 7.025], [-5.509, -3.901, 7.025], [-8.574, -7.086, 7.025], [-7.961, 4.594, 7.025], [-2.444, -0.715, 7.025], [-11.026, 1.408, 7.025], [-6.735, 0.346, 7.025], [-4.896, 7.779, 7.025], [-9.8, -2.839, 7.025], [-3.67, 3.532, 7.025]]}}], "notes_on_the_results": {"known_limit": "For monolayer ZrS₂ on WSi₂(110), the barriers depend on where in the sheet its HSE06 edges are lined up. If r²SCAN+rVV10's potential is read at the face that is away from the contact, in place of the innermost atoms, the electron barrier is about 0.24 eV lower, and the hole barrier as much higher, which is 12% of the sheet's gap. Which reading is the better is untested here, so that is an uncertainty, and not a correction. Both come from the same runs of our DFT code, and differ because the contact doesn't shift the potential evenly through the sheet.", "notes": ["some of the sheet's atoms lie about a bond's length from the contact's, so mixed states may lie in its gap"]}, "run_times": ["starting structure from the learned potential PET-MAD, 2 runs (147 to 174 atoms): 94 to 122 s each on 16 vCPUs (AMD EPYC).", "r²SCAN+rVV10 relaxation in our DFT code, 2 runs (147 to 174 atoms): 505 to 541 s each on 60 vCPUs (AMD EPYC).", "r²SCAN+rVV10 single point in our DFT code, 2 runs (147 to 174 atoms): 148 to 220 s each on 60 vCPUs (AMD EPYC, Intel Xeon).", "r²SCAN+rVV10 single points on the whole and its two parts in our DFT code, 2 runs (147 to 174 atoms): 174 to 233 s each on 60 vCPUs (Intel Xeon)."]}